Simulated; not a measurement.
{"formula": "C6H12N6O10Zn", "space_group": "P-1", "property": "quasiparticle band gap", "method": {"name": "G₀W₀ from r²SCAN with the DFT code's correction for the incomplete basis and the self-energy's off-diagonal terms, without phonons or spin–orbit coupling, but for the values that name the coupling", "program": "The DFT code, with the basis correction and the off-diagonal terms from", "known_error": "In our tests on 8 compounds of Zn, G₀W₀ from r²SCAN with the basis correction and the self-energy's diagonal alone missed 4 measured band gaps by 0.3 eV on average (by 11% in the median) and by 0.6 at worst, and was too wide in 3 and too narrow in 1. It lay from 0.13 eV below to 1.20 eV above the 4 measured optical gaps, which excitons can lower, and differed from them by 18% in the median. Spin–orbit coupling was included in those tests. This record also has the off-diagonal terms, which usually narrow the gaps of Zn's oxides. With them and with spin–orbit coupling, in 3 compounds of Zn, G₀W₀ from r²SCAN missed 3 measured band gaps by 0.2 eV on average (by 9% in the median) and by 0.3 at worst, and was too wide in 2 and too narrow in 1."}, "notes": ["For the gap with spin–orbit coupling, each band edge is moved as the coupling moves it in r²SCAN.", "Excitons absorb light below this gap: by some tens of meV in a covalent semiconductor, by up to several tenths of an eV in an oxide, and by 1 to 4 eV where molecular ions or separate groups, such as NO₂⁻ or VO₄³⁻, hold them.", "Coordinates of k are in the reciprocal axes of the conventional cell."], "structure": {"cell": {"a": 6.146, "b": 7.479, "c": 7.887, "alpha": 103.77, "beta": 101.89, "gamma": 109.22}, "sites": [["Zn", "1a", 0, 0, 0], ["C", "2i", 0.3542, 0.1209, 0.3652], ["C", "2i", 0.395, 0.7661, 0.3058], ["C", "2i", 0.4908, 0.0924, 0.5153], ["O", "2i", 0.0479, 0.2301, 0.5764], ["O", "2i", 0.1608, 0.8769, 0.809], ["O", "2i", 0.2284, 0.5105, 0.8058], ["O", "2i", 0.2403, 0.5061, 0.5315], ["O", "2i", 0.2494, 0.2973, 0.0436], ["N", "2i", 0.1714, 0.4149, 0.6354], ["N", "2i", 0.2496, 0.9795, 0.2044], ["N", "2i", 0.2719, 0.8014, 0.1707], ["H", "2i", 0.0855, 0.8408, 0.6769], ["H", "2i", 0.1799, 0.7572, 0.8259], ["H", "2i", 0.2134, 0.3605, 0.9514], ["H", "2i", 0.3278, 0.2589, 0.3769], ["H", "2i", 0.3998, 0.6183, 0.2725], ["H", "2i", 0.4198, 0.3205, 0.0686]], "relaxed_in": "r²SCAN+rVV10", "starting_structure": "a measured one from the Crystallography Open Database"}, "values": {"band_gap_eV": 5.59, "gap_type": "indirect, but nearly direct", "valence_top_at": "zone-boundary point k = (−0.5, 0.5, 0.5)", "conduction_bottom_at": "zone-boundary point k = (0, 0.5, −0.5)", "least_direct_gap_eV": 5.63, "least_direct_gap_at": "zone-boundary point k = (0, 0.5, 0)", "numerical_error_eV": 0.25, "quasiparticle_weight_at_valence_top": 0.79, "quasiparticle_weight_at_conduction_bottom": 0.8, "gap_between_the_same_states_in_r²SCAN_eV": 2.74, "gap_between_the_same_states_with_bare_exchange_eV": 13.0, "band_gap_with_spin_orbit_eV": 5.59, "least_direct_gap_with_spin_orbit_eV": 5.63}, "ground_state": {"method": "r²SCAN+rVV10", "program": "dft", "energy_above_hull_meV_per_atom": 422, "band_gap_eV": 2.72, "magnetic_order": "none"}, "notes_on_the_results": {"notes": ["G₀W₀ starts from r²SCAN without rVV10, whose gap on this structure is 2.73 eV.", "Other k-points, in another valley or along a flat band, lie so near an edge in energy that whether the gap is direct is too close to tell. Taken at face value, the valence band is 0.01 eV lower at the zone-boundary point k = (0, 0.5, 0) than at the zone-boundary point k = (−0.5, 0.5, 0.5), and the conduction band is 0.01 eV higher at the zone-boundary point k = (0, 0, 0.5) than at the zone-boundary point k = (0, 0.5, −0.5).", "In r²SCAN+rVV10 the valence-band top is at Γ, where G₀W₀'s band is too near its own top to tell which is higher.", "On 18 k-points, with the screening and the empty bands cut off at 100 eV, G₀W₀'s gap is an unconverged 5.37 eV between the two states that form the edges with the basis correction, but before the bands mix. Extrapolating the mesh, from 8 and 18 points, changes that by 0.00 eV. The DFT code's own correction for the incomplete basis, taken from two further runs on that finer mesh, one without it and one with it and with the program's own choice of bands and screening cutoff, changes it by +0.33 eV. The self-energy's off-diagonal terms, which let the bands mix, are from one more run on that mesh, and change the gap by −0.10 eV. An edge lies between the mesh's points, where the correction is interpolated. The numerical error is about ±0.25 eV, mostly from the basis. The basis's share of that error isn't measured for this crystal, but is taken as 40% of the correction, and at least 0.25 eV. That of the mixing isn't estimated, and is left out.", "G₀W₀ more than doubles r²SCAN's gap, so it depends more than usual on that start. In our tests on 14 such crystals (with an extrapolated basis), a start from HSE06 gave 0.1 to 1.3 eV more, with a median of 0.45.", "Where r²SCAN mixes Zn's filled 3d levels into the valence top, the off-diagonal terms can undo part of that and raise the top, though no second code has checked by how much.", "The weights Z, the gaps between the same states and any remark on the bands' order are for the states before they mix.", "The compact d levels of Zn converge very slowly with the basis in GW, so where they form a band edge, the gap rests on the DFT code's correction for that basis, and may be off by a few tenths of an eV. Its accuracy isn't established for Zn, where the error may be larger.", "Spin–orbit coupling changes r²SCAN's gap by under 0.02 eV.", "The quasiparticle equation is linearised, but for the off-diagonal terms' effect, which is the difference between its roots with and without them. The weights Z are from the runs without the basis correction.", "The DFT code gives the quasiparticle levels and their correction for the basis, and our own scripts extrapolate them in k-points and interpolate them onto a denser mesh of k-points.", "The remaining notes are on the crystal's structure and ground state.", "Its volume ends 6% smaller than in the measured structure from which it began. The calculation leaves out thermal and zero-point expansion."]}, "run_times": {"this_property": ["G₀W₀@r²SCAN quasiparticle energies with their ground state (35 atoms, 8 k-points, 787 bands, 100 eV screening cutoff): 52 s on 4 vCPUs (Intel Xeon).", "G₀W₀@r²SCAN quasiparticle energies with their ground state (35 atoms, 18 k-points, 787 bands, 100 eV screening cutoff): 30 s on 16 vCPUs (Intel Xeon).", "r²SCAN+rVV10 single point with band energies, 2 runs (35 atoms, 36 k-points): 7 s (bands at 2 k-points) and 9 s (bands at 10 k-points) on 16 vCPUs (Intel Xeon).", "G₀W₀@r²SCAN quasiparticle energies without the basis correction, with their ground state (35 atoms, 18 k-points, 787 bands, 100 eV screening cutoff): 3.1 min on 4 vCPUs (Intel Xeon).", "G₀W₀@r²SCAN quasiparticle energies with the basis correction, with their ground state (35 atoms, 18 k-points, 470 bands, 101 eV screening cutoff): 3.0 min on 4 vCPUs (Intel Xeon).", "G₀W₀@r²SCAN quasiparticle energies with the basis correction and off-diagonal terms, with their ground state (35 atoms, 18 k-points, 470 bands, 101 eV screening cutoff): 1.8 min on 4 vCPUs (Intel Xeon).", "r²SCAN single point, 2 runs (35 atoms): 8 s (36 k-points) and 18 s (150 k-points) on 16 vCPUs (AMD EPYC).", "r²SCAN single point with band energies, 2 runs (35 atoms, 36 k-points): 11 s (bands at 44 k-points) and 20 s (bands at 155 k-points) on 16 vCPUs (AMD EPYC).", "r²SCAN+SOC single point with band energies (35 atoms, 36 k-points, with a search for the band edges over many further k-points): 32 s on 16 vCPUs (Intel Xeon).", "r²SCAN single point with band energies (35 atoms, 36 k-points, bands at 2 k-points): 10 s on 16 vCPUs (Intel Xeon).", "Together these used 74 vCPU-minutes."]}}